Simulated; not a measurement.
{"formula": "C2H6N2O", "space_group": "P2_12_12_1", "property": "orbital make-up of the electronic states", "method": {"name": "r²SCAN+rVV10, with Löwdin's projections of the states", "program": "our DFT code", "known_error": "In our tests on 61 crystals, our DFT code and VASP agreed within 0.05 eV on a centre and 1 point on a share nine times in ten, but another choice of orbitals often changes a share by 10 to 60% of itself, and typically moves a centre by 0.1 eV, or by 0.3 for an early metal's d and 0.7 for a metal's p."}, "notes": ["Our DFT code projects the states on free atoms' orbitals, made orthogonal by Löwdin's method, and our own script averages over energy, so counts and shares are approximate.", "A shell's centre is the mean energy of the middle 80% of its filled states, over all its element's atoms, and its marks are the means around their 10% and 90% points. Its count includes its share of the bonds, so a formally empty shell has one too.", "What a shell has below the lowest energy that is counted, as in the 2s bands of N, O and F, is left out, so its count can be short.", "Energies are from the valence-band top, and states are counted down to −12 eV. A shell may have gaps between its marks, so its centre is a mean and needn't be a level. Weight in a distant band can pull a mark far out, and the centre too.", "The shares of the highest filled and the lowest empty state are means over any states that are degenerate with them. Those within 0.3 eV can differ, since a flatter band nearby can outweigh that state.", "The remaining notes are on the crystal's structure and ground state.", "In a crystal of molecules, the gap in r²SCAN+rVV10 was typically 35 to 45% narrower than by G₀W₀ in our tests."], "caution": "Some of these results are doubtful; see the notes after them.", "structure": {"cell": {"a": 6.594, "b": 6.527, "c": 8.564}, "sites": [["C", "4a", 0.1381, 0.1541, 0.3169], ["C", "4a", 0.1878, 0.5173, 0.8323], ["H", "4a", 0.0151, 0.1941, 0.2366], ["H", "4a", 0.0637, 0.2349, 0.8707], ["H", "4a", 0.0818, 0.0409, 0.3995], ["H", "4a", 0.1527, 0.3594, 0.5119], ["H", "4a", 0.2103, 0.3365, 0.026], ["H", "4a", 0.2375, 0.9148, 0.7514], ["O", "4a", 0.125, 0.5355, 0.6944], ["N", "4a", 0.1556, 0.3452, 0.9156], ["N", "4a", 0.209, 0.3306, 0.4036]], "relaxed_in": "r²SCAN+rVV10", "starting_structure": "a measured one from the Crystallography Open Database"}, "values": {"filled_shells": {"C 2p": {"electrons_per_atom": 2.4, "centre_eV": -5.13, "lower_mark_eV": -8.1, "upper_mark_eV": -3.5}, "H 1s": {"electrons_per_atom": 0.6, "centre_eV": -5.79, "lower_mark_eV": -9.0, "upper_mark_eV": -2.7}, "O 2p": {"electrons_per_atom": 4.8, "centre_eV": -2.65, "lower_mark_eV": -6.8, "upper_mark_eV": -0.8}, "N 2p": {"electrons_per_atom": 3.9, "centre_eV": -4.64, "lower_mark_eV": -8.9, "upper_mark_eV": -0.2}}, "shares_within_0.3_eV_of_the_valence_band_top_percent": {"N 2p": 81, "H 1s": 8, "O 2p": 5, "C 2p": 4, "the rest": 2}, "shares_within_0.3_eV_of_the_conduction_band_bottom_percent": {"H 1s": 42, "C 2p": 8, "N 2p": 4, "O 2p": 1, "the rest": 44}, "shares_of_the_highest_filled_state_percent": {"N 2p": 86, "H 1s": 7, "C 2p": 4, "O 2p": 1, "the rest": 1}, "shares_of_the_lowest_empty_state_percent": {"H 1s": 47, "C 2p": 4, "N 2p": 3, "the rest": 46}}, "ground_state": {"method": "r²SCAN+rVV10", "program": "our DFT code", "energy_above_hull_meV_per_atom": 66, "magnetic_order": "none"}, "notes_on_the_results": {"notes": ["The rest of the states lies in shells that aren't named, such as most elements' outer s, or in no orbital, as between the atoms. At the conduction-band bottom it is so large that the named shells are a poor description.", "The remaining notes are on the crystal's structure and ground state.", "Its volume ends 5% smaller than in the measured structure from which it began. The calculation leaves out thermal and zero-point expansion."]}, "run_times": {"this_property": ["Our DFT code, r²SCAN+rVV10 single point with density of states (44 atoms, 48 k-points, 567-point k-mesh for the density of states): 2.0 min on 16 vCPUs (Intel Xeon)."]}}